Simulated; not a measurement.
{"formula": "MgCdBr4", "space_group": "C2/m", "property": "refractive index and optical absorption", "method": {"name": "r²SCAN+rVV10 by independent particles, moved to HSE06's gap, without excitons, local fields, phonons or spin–orbit coupling", "program": "dft", "known_error": "In our tests on 54 crystals with direct gaps over 1.2 eV, it missed the refractive index measured below the gap by 3% on average, while Abbe numbers were about a quarter too high, and absorption near the edge was often only half the measured."}, "notes": ["Local fields would lower the index and the absorption most for light polarised perpendicular to its layers. In our tests on four layered semiconductors, that index less the one within the layers was 0.2 to 0.6 too high, so a large birefringence may be half the real one, and a small one many times too small or of the wrong sign.", "The onsets rest on HSE06's gap, which is too narrow in such halides, and leave out excitons, which lower a real edge and so take back part of that error. In our tests on five, that gap lay from 1.5 eV under the measured edge of absorption to 0.3 above it.", "The remaining notes are on the crystal's structure and ground state.", "The gap of a halide in r²SCAN+rVV10 is typically 25 to 35% too narrow, by our tests."], "caution": "Some of these results are doubtful; see the notes after them.", "values": {"refractive_index_at_long_wavelengths": 1.92, "electronic_permittivity": 3.68, "refractive_index_at_589_nm": 1.96, "refractive_index_at_589_nm_by_polarisation": {"nearly perpendicular to the bc plane": 1.94, "along b": 1.97, "at 5° from c": 1.98}, "birefringence_at_long_wavelengths": 0.039, "birefringence_at_589_nm": 0.043, "abbe_number": 30, "onset_of_direct_absorption_at_1_per_μm_eV": 4.58, "onset_above_band_gap_eV": 0.23, "onset_of_direct_absorption_at_10_per_μm_eV": 5.23, "direct_absorption_at_589_nm_per_μm": 0, "efficiency_of_an_ideal_solar_cell_0.5_μm_thick_by_direct_absorption_percent": 0.0}, "structure": {"cell": {"a": 14.279, "b": 3.902, "c": 6.785, "beta": 118.46}, "sites": [["Mg", "2a", 0, 0, 0], ["Cd", "2d", 0, 0.5, 0.5], ["Br", "4i", 0.1232, 0, 0.4466], ["Br", "4i", 0.3789, 0, 0.0356]], "relaxed_in": "r²SCAN+rVV10", "starting_structure": "a calculated one from the Alexandria database"}, "ground_state": {"method": "r²SCAN+rVV10", "program": "dft", "energy_above_hull_meV_per_atom": 7, "magnetic_order": "none"}, "notes_on_the_results": {"notes": ["Every transition is moved up by 0.63 eV, which makes the least direct gap 4.48 eV, as in HSE06. The band gap in HSE06 is 4.35 eV, and without phonons nothing is absorbed between the two.", "The transition across r²SCAN+rVV10's least direct gap, at Γ, is allowed: its Kane energy 2|p|²/m is 2.16 eV, as a mean over polarisations.", "Some polarisation reaches 1 per μm at 4.50 eV, and at 4.65 eV all of them do, a spread of 0.15 eV. The first polarisation lies perpendicular to the bc plane and the last at 5° from c, 84° apart.", "Up to 11 eV, the mean ε₂, smoothed by 0.1 eV, has peaks of 6.9 at 8.2 eV and 7.1 at 10.5 eV.", "Spin–orbit coupling, which is left out, narrows the band gap by 0.09 eV, and may move the onsets by as much."]}, "run_times": {"this_property": ["HSE06 single point with band energies (6 atoms, 36 k-points, bands at 6 k-points): 10 s on 16 vCPUs (Intel Xeon).", "r²SCAN+rVV10 single point with independent-particle optics (6 atoms, 96 k-points, 48-point k-mesh for the optics, 60 bands, k·p interpolation between the k-points): 71 s on 4 vCPUs (Intel Xeon).", "r²SCAN+rVV10 single point with independent-particle optics (6 atoms, 96 k-points, 1 k-point for the optics, 16 empty bands): 21 s on 4 vCPUs (Intel Xeon).", "Together these used 8.8 vCPU-minutes."]}}